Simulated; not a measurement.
{"formula": "Ba2MgBiSb", "space_group": "Cmc2_1", "property": "point defect", "of": {"defect": "La on Ba's site", "site": ["Ba", "4a", 0, 0.033, 0]}, "method": {"name": "DD-RSH-CAM supercell at one k-point, with the atoms held where r²SCAN+rVV10 left them after a search in PBEsol, and corrected for its size", "program": "VASP 6.6.1, with our DFT code for the band gap and the permittivities, and pydefect 0.10.1 for the correction", "known_error": "Seventeen donors' levels were 0.19 eV from measured ones on average, but the six deeper than 0.1 eV were 0.4 off and the worst 1.7."}, "notes": ["Charges from +1 to −1 were calculated, in a supercell of 50 atoms whose images lie 12.8 Å apart. There, at one mean-value k-point, away from Γ, VASP relaxed eleven defect structures with PBEsol, and then, with r²SCAN+rVV10, the best at each charge that the defect held. A relaxation stops, often at its first step in the second functional, once it is predicted to gain under 4 meV more in the first or 8 meV in the second, and that gain is counted. One that runs out of steps may have up to 50 meV left. The size correction (after Kumagai and Oba) uses a static permittivity of 15.3 to 15.9 by axis. Of two sites it is on the one that is lowest at a charge of +1, by 0.49 eV in PBEsol. Its other charges were started only there, and on another site its levels may differ.", "VASP then ran DD-RSH-CAM on two of the defect's structures and on the perfect cell, with the atoms held. Those are the states that were stable in r²SCAN or might become so, with any other spin that lay lowest in PBEsol but that neither of the two could hold, and the hybrid hasn't tested any other charge. The valence-band top is the perfect cell's highest level, moved by r²SCAN's step from its k-point to the true top, and the gap of 1.3 eV is DD-RSH-CAM's by our DFT code. These values leave out spin–orbit coupling, which narrows the ground state's gap by 0.30 eV. DD-RSH-CAM's share of exact exchange falls from 100% at short range to 11% at long range, which is the inverse of the crystal's electronic permittivity, and is half way between at 0.4 Å.", "Only the nearest neighbours are listed, so longer bonds may be left out.", "A shallow level's depth isn't the hybrid's own, since the model takes its mass and permittivity from the study in r²SCAN.", "The remaining notes are on the crystal's structure and ground state.", "The ground state's two gaps alone don't show whether spin–orbit coupling has inverted the bands.", "Without spin–orbit coupling, the gap in r²SCAN+rVV10 of a compound of Pb, Bi or Po can be far wider than the real one, as it is in PbTe and Bi₂Te₃.", "With spin–orbit coupling a gap in r²SCAN+rVV10 is usually too narrow, unless the bands are inverted, so it needn't be nearer the real one than the gap without."], "caution": "Some of these results are doubtful; see the notes after them.", "structure": {"cell": {"a": 4.957, "b": 18.597, "c": 8.423}, "sites": [["Ba", "4a", 0, 0.033, 0], ["Ba", "4a", 0, 0.2022, 0.3171], ["Mg", "4a", 0, 0.4085, 0.145], ["Bi", "4a", 0, 0.1693, 0.7258], ["Sb", "4a", 0, 0.44, 0.7946]], "relaxed_in": "r²SCAN+rVV10", "starting_structure": "a calculated one from the Open Quantum Materials Database"}, "values": {"host_band_gap_eV": 1.25, "stable_charges": [1, 0], "further_charges_may_be_stable": true, "transition_levels": [{"charges": "+1/0", "above_valence_band_eV": 1.23, "below_conduction_band_eV": 0.02, "kind": "shallow donor"}]}, "ground_state": {"method": "r²SCAN+rVV10", "program": "our DFT code", "energy_above_hull_meV_per_atom": 5, "magnetic_order": "none"}, "notes_on_the_results": {"notes": ["As the Fermi level rises through the gap, the defect's charge goes from +1 to 0. (+1/0) is shallow: no deeper state of its electron was found, and a hydrogen-like model with a calculated band mass of 0.35 free-electron masses binds it by roughly 0.019 eV. No negative state was found to be stable in the gap.", "Counting from the valence-band top, the study from r²SCAN+rVV10's energies, in HSE06's gap of 1.2 eV, has (+1/0) shallow, about 0.019 eV from the conduction-band bottom by a hydrogen-like model.", "At a charge of +1, it has 1 Bi at 3.26 Å, 4 Sb at 3.29 to 3.42 Å, 4 Mg at 3.53 to 4.04 Å and 1 Ba at 4.18 Å, where Ba had 1 Bi at 3.43 Å, 4 Sb at 3.48 to 3.54 Å, 4 Mg at 3.60 to 4.03 Å and 1 Ba at 4.13 Å.", "Where La has a partly filled d or f shell, its levels are less sure, since its structures and spins come from semilocal functionals, and a hybrid too can misplace such a shell. At a charge of −1 the extra electrons spread widely from each of the search's usual starting structures that settled in PBEsol, whose conduction band lies too low. So four distorted starting structures were relaxed again at a k-point where that band lies 0.16 eV higher. None gave a settled structure with those electrons localised in the gap. A DX centre isn't ruled out.", "Another form of this crystal is 1 meV per atom lower, so this one may be unstable to a distortion that this supercell can't hold."]}, "run_times": {"this_property": ["Our DFT code, r²SCAN DFPT permittivity and Born charges with their ground state (10 atoms, 60 k-points, 225-point k-mesh for the density and further k-points of its own for the field's response): 76 s on 16 vCPUs (AMD EPYC).", "Our DFT code, RPA@r²SCAN dielectric matrix at one q-point with its ground state (10 atoms, 3 k-points, 1,620 empty bands, 150 eV screening cutoff): 76 s on 16 vCPUs (AMD EPYC).", "Our DFT code, DD-RSH-CAM single point (10 atoms, 48 k-points): 94 s on 32 vCPUs (AMD EPYC).", "Our DFT code, DD-RSH-CAM's screened stand-in single point with band energies (10 atoms, 48 k-points, bands at 2 k-points): 2.0 min on 32 vCPUs (AMD EPYC).", "Our DFT code, r²SCAN single point, 2 runs (10 atoms): 15 s (24 k-points) and 37 s (144 k-points) on 4 vCPUs (AMD EPYC).", "Our DFT code, r²SCAN single point with band energies, 2 runs (10 atoms, 24 k-points): 18 s (bands at 9 k-points) and 37 s (bands at 47 k-points) on 4 vCPUs (AMD EPYC).", "Our DFT code, HSE06 single point with band energies (10 atoms, 48 k-points, bands at 2 k-points): 1.8 min on 32 vCPUs (AMD EPYC).", "Our DFT code, r²SCAN single point with band energies (10 atoms, 48 k-points, bands at 4 k-points): 18 s on 4 vCPUs (AMD EPYC).", "Our DFT code, r²SCAN DFPT Γ-point phonons, permittivity and Born charges with their ground state (10 atoms, 60 k-points, 225-point k-mesh for the density and further k-points of its own for the field's response): 2.5 min on 16 vCPUs (AMD EPYC).", "pydefect, finite-size charge corrections, 11 runs: 2 s each on 4 vCPUs (AMD EPYC), summing to 22 s.", "Its runs, timed or not, include those on the perfect crystal, and the semilocal search for the defect's structures."]}}